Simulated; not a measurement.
{"formula": "MgPa2O6", "space_group": "Pnnm", "property": "orbital make-up of the electronic states", "method": {"name": "r²SCAN, with Löwdin's projections of the states", "program": "our DFT code", "known_error": "In our tests on 61 crystals, our DFT code and VASP agreed within 0.05 eV on a centre and 1 point on a share nine times in ten, but another choice of orbitals often changes a share by 10 to 60% of itself, and typically moves a centre by 0.1 eV, or by 0.3 for an early metal's d and 0.7 for a metal's p."}, "notes": ["Our DFT code projects the states on free atoms' orbitals, made orthogonal by Löwdin's method, and our own script averages over energy, so counts and shares are approximate.", "A shell's centre is the mean energy of the middle 80% of its filled states, over all its element's atoms, and its marks are the means around their 10% and 90% points. Its count includes its share of the bonds, so a formally empty shell has one too.", "What a shell has below the lowest energy that is counted, as in the 2s bands of N, O and F, is left out, so its count can be short.", "Energies are from the valence-band top, and states are counted down to −12 eV. A shell may have gaps between its marks, so its centre is a mean and needn't be a level. Weight in a distant band can pull a mark far out, and the centre too.", "In reality the 5f states of Pa are much changed by spin–orbit coupling and by correlation, which are left out, so their figures are only a rough guide.", "The shares of the highest filled and the lowest empty state are means over any states that are degenerate with them. Those within 0.3 eV can differ, since a flatter band nearby can outweigh that state.", "The rest of the states lies in shells that aren't named, such as most elements' outer s, or in no orbital, as between the atoms. Most metals' empty p shells aren't projected on, so their neighbours' counts and shares take in part of that weight.", "The d shell of Pa is wide enough to take in part of the neighbours' states, so its weight in the filled states can be too high.", "The remaining notes are on the crystal's structure and ground state.", "Few compounds of Pa have been made, so a missing competing phase is likelier than usual.", "Where empty 5f levels set the gap, that in r²SCAN can be far narrower than a hybrid functional's, and we haven't tested it against measurement.", "With spin–orbit coupling a gap in r²SCAN is usually too narrow, so it needn't be nearer the real one than the gap without."], "caution": "The crystal's structure or ground state is in some doubt; see the notes after the results.", "structure": {"cell": {"a": 5.289, "b": 5.574, "c": 9.145}, "sites": [["Mg", "2a", 0, 0, 0], ["Pa", "4f", 0, 0.5, 0.1923], ["O", "4g", 0.1724, 0.3316, 0], ["O", "8h", 0.2181, 0.8368, 0.1687]], "relaxed_in": "r²SCAN", "starting_structure": "a calculated one from the Alexandria database"}, "values": {"filled_shells": {"Pa 6d": {"electrons_per_atom": 1.5, "centre_eV": -3.18, "lower_mark_eV": -4.2, "upper_mark_eV": -1.7}, "Pa 5f": {"electrons_per_atom": 1.4, "centre_eV": -1.89, "lower_mark_eV": -3.3, "upper_mark_eV": -0.8}, "O 2p": {"electrons_per_atom": 4.7, "centre_eV": -2.17, "lower_mark_eV": -3.9, "upper_mark_eV": -0.8}}, "shares_within_0.3_eV_of_the_valence_band_top_percent": {"O 2p": 89, "Pa 5f": 4, "Pa 6d": 1, "the rest": 7}, "shares_within_0.3_eV_of_the_conduction_band_bottom_percent": {"Pa 5f": 97, "Pa 6d": 1, "O 2p": 1, "the rest": 1}, "shares_of_the_highest_filled_state_percent": {"O 2p": 90, "Pa 5f": 3, "the rest": 7}, "shares_of_the_lowest_empty_state_percent": {"Pa 5f": 98, "Pa 6d": 1, "O 2p": 1, "the rest": 1}}, "ground_state": {"method": "r²SCAN", "program": "our DFT code", "energy_above_hull_meV_per_atom": 78, "magnetic_order": "none"}, "notes_on_the_results": {"notes": ["The remaining notes are on the crystal's structure and ground state.", "The crystal lies 78 meV per atom above another structure of this formula, one from our own calculations in space group C2/c."]}, "run_times": {"this_property": ["Our DFT code, r²SCAN single point with density of states (18 atoms, 75 k-points, 660-point k-mesh for the density of states): 59 s on 16 vCPUs (Intel Xeon)."]}}